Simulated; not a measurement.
{"defect": "F in place of O", "place": "10.4 Å from the electrode's outer plane at interface 1, in the amorphous SiO₂", "stack": "amorphous SiO₂ between Ru(0001) electrodes with 1.1 more O per nm²", "series": ["F in place of O, in a stack of amorphous SiO₂ between Ru(0001) electrodes with 1.1 more O per nm², by its depth", "Impurities in place of O in the middle of the oxide, in a stack of amorphous SiO₂ between Ru(0001) electrodes with 1.1 more O per nm², by the element", "F in place of O in the middle of the oxide, for amorphous SiO₂ between electrodes, by the electrode"], "model": "The clean cell has 185 atoms and an area of 95 Å², with sides of 9.8 and 9.8 Å. It repeats the electrode and the oxide with no vacuum, so it's a shorted capacitor with two interfaces, whose outer planes of metal are 21.1 Å apart. The electrode is 5 atomic planes of hcp Ru(0001). It has r²SCAN's lattice. The oxide has 1 O atom beyond its formula for each interface. The learned potential PET-MAD melted the oxide and cooled it over 19 ps to its bulk's density, with springs that kept the electrode whole, the silica fully bonded and the layers from mixing. r²SCAN took the lowest of 2 such stacks, tried 14 local disturbances on it (none of the last round lowered it by over 0.06 eV), and relaxed its atoms and period. A later switch of two bonds lowered it by 0.7 eV, and is included. It is one model, and a real interface has many structures. A barrier comes from a straight line through the oxide's inner potentials, extended towards the metal, though in a glass they can bend. ", "method": "Plane-wave PAW DFT, with waves that fade out about a cutoff of 510 eV and end at 561, a shifted 2×2×1 k-mesh and 0.2 eV of Gaussian smearing, extrapolated to none. The meta-GGA r²SCAN and the screened hybrid HSE06 each relaxed all the atoms, and the meta-GGA LAK is a single point on r²SCAN's structures. Each functional's last run had a search for lower electronic states, and a free spin unless a note says otherwise. A hybrid gives the oxide the widest gap of these, and is the least suited to the metal. The learned potential PET-MAD relaxed 14 starts at this site. r²SCAN relaxed 3 of the resulting forms, and then the lowest with its ions moved as for a higher and a lower charge. HSE06 began from r²SCAN's lowest, from any near rival of another charge, and with those moves if a level lay near the Fermi level. Before r²SCAN's lowest form was chosen, another learned potential relaxed 64 distortions of the best so far, and r²SCAN relaxed 3 of the new forms that it gave. The lattice is the clean stack's. Every formation energy includes r²SCAN's step to a 4×4×1 mesh, which is −0.01 eV. The oxide's band edges are its bulk's in the same functional, lined up by the potential at its inner atoms. A glass's lie in the tails of its bands. The cell is neutral, so any charge on the defect comes from the electrodes, whose Fermi level sets it. Every value is for this cell's 10.5 × 10¹³ defects per cm², with no correction to a lone defect. Inside the oxide that density favours smaller charges, lowers a positive defect's levels and raises a negative one's. No value has vibrations or temperature.", "known_errors": "Against 10 measured barriers for electrons, in stacks with stoichiometric interfaces, HSE06 was 1.34 eV off on average (42% of their size), mostly too low. That failed our check, as it did no better between like cases than predicting no change. Against 8 measured barriers for electrons, in stacks with oxidised interfaces, HSE06 was 0.80 eV off on average (25% of their size), mostly too low. That failed our check, as it did no better between like cases than predicting no change. A defect's shift of the barrier had the measured sign in 9 of 9 cases in HSE06, as a median over sites, though 7 of those medians were under 0.1 eV. No formation energy or size of a shift was checked. Where this model's barriers differ from a real gate's, a defect inside the oxide can take another charge there, and its energy differs by about its charge times that. In r²SCAN, doubling the cell's area (at one k-point) lowered the formation energies of charged defects inside the oxide by 0.07 to 0.21 eV in HfO₂ (four cases, averaging 3.5% of their mean size) and by 0.4 to 0.5 eV in SiO₂ (three, 23%). It moved two in amorphous Al₂O₃ by −0.1 and +0.7 eV, the second of which had rebuilt the small cell's glass, and two at an interface by up to 0.06 eV. A harder search, from other random starts, agreed within 0.02 eV in 22 of 23 sampled cases, and lowered one O vacancy in a glass by 1.4 eV (23%). Both used only PET-MAD. Further starts from another learned potential lowered 5 of 50 cases by over 0.1 eV, by a median of 0.4 eV (19%) and up to 4.8, and the method says whether this case had those. No search annealed, so a lower form can still be missed, above all in a glass.", "notes": ["The values in HSE06 are of another structure than r²SCAN's lowest, which doesn't have the same rearrangement.", "In HSE06 charge 0 is only 0.03 eV higher.", "In LAK charge +1 is only 0.21 eV higher, and may well be the lower for a lone defect.", "In r²SCAN charge +1 is only 0.07 eV higher, and may well be the lower for a lone defect.", "By a continuum model that is good to about a factor of two, with a charge of +1 its periodic copies raise the formation energy by roughly 0.5 eV, against a lone defect's between the same electrodes.", "With a free spin HSE06 makes a false magnet of this electrode (0.32 μB on its average atom), which its values here include.", "In HSE06 the spins of far atoms differ from the clean stack's, which adds noise to that energy."], "conventions": "A formation energy exchanges atoms with F₂ molecules and O₂ molecules. Edges and peaks count from the Fermi level, and the near atoms' places from the defect, with z rising through the oxide from interface 1 to 2. The barrier runs from the Fermi level to the oxide's conduction edge, and HSE06's is for its own relaxed stack. The bands' shift fades towards a far electrode because the two are shorted. A peak is one in the density of Kohn–Sham states on the oxide's atoms near the defect, between −5 and +2.8 eV, and isn't a charge transition level. An orbital of both spins that lay wholly on those atoms would count as two states. The defect's charge state counts from the clean site, and is inferred from the count of electrons, the spin and the electrode's gain of Bader electrons, where those agree. Other charge states are given if they were found within 0.7 eV in r²SCAN, or 0.35 in HSE06. The electrode's gain is a tenth to four fifths of the charge, since the oxide's polarisation offsets part of it, and its outer layer can take part.", "the_site_in_the_clean_stack_in_r²SCAN": [{"atom": "O87", "bonds_angstrom": ["Si 1.61", "Si 1.63"], "bader_charge": -1.68}], "inferred_charge_state": {"HSE06": "+1", "LAK": "0", "r²SCAN": "0"}, "other_charge_states_found_eV_higher": {"HSE06": {"0": 0.03}, "LAK": {"+1": 0.21}, "r²SCAN": {"+1": 0.07}}, "electron_barrier_of_the_clean_interface_eV": {"HSE06": 3.37, "LAK": 2.76, "r²SCAN": 3.07}, "agreement_of_the_functionals": {"formation_energy": "the same sign in all, with a spread of 0.16 eV, or 7% of its mean size"}, "relaxed_structure": {"HSE06": {"place": "9.6 Å from the electrode's outer plane at interface 1, in the amorphous SiO₂", "bonds_angstrom": {"F186": {"Si128": 1.71, "Si152": 1.81}}, "largest_move_of_a_host_atom_angstrom": {"within 5 Å": 0.21, "beyond": 0.09}, "near_atoms_angstrom": {"F186": [0.0, 0.0, 0.0], "Si128": [-0.45, -1.64, 0.22], "Si152": [-0.74, 1.62, -0.32], "O93": [-1.95, -1.38, 0.65], "O159": [-0.22, -2.22, -1.23], "O177": [0.33, 2.51, 0.41], "O99": [-2.1, 1.51, 0.49], "O154": [-0.92, 1.71, -1.89], "O98": [0.4, -2.32, 1.35], "O132": [2.18, 1.24, -1.21], "Si117": [3.28, 1.35, 0.04], "O147": [3.32, 0.29, 1.26], "O90": [-1.49, 1.41, 3.04], "Si130": [1.47, 3.19, 1.36], "Si91": [-2.64, 1.83, 2.01], "Si125": [-1.93, 1.53, -3.2], "Si145": [-3.27, -2.32, 0.67]}}, "r²SCAN": {"bonds_angstrom": {"F186": {"Si128": 1.57}}, "largest_move_of_a_host_atom_angstrom": {"within 5 Å": 0.65, "beyond": 0.4}}}, "other_minima_without_the_electronic_search": {"r²SCAN": [{"eV_higher": 0.07, "bonded_to": "two Si"}, {"eV_higher": 0.12, "bonded_to": "two Si"}]}, "electrons": {"HSE06": {"oxide_edges_nearest_the_defect_in_the_clean_stack_eV": {"valence": -4.15, "conduction": 3.32}, "those_edges_as_the_layer_of_defects_shifts_them_eV": {"valence": -6.19, "conduction": 1.28}, "peaks_that_it_adds_in_that_gap": "none found", "bader_electrons_gained_by_the_electrode": 0.57, "bader_charges": {"F186": -0.89, "Si128": 3.34, "Si152": 3.34}, "their_changes_from_the_clean_stack": {"Si128": -0.01, "Si152": -0.01}, "spin_on_the_near_atoms_muB": 0.0, "shift_of_the_oxide's_bands_eV_by_distance_from_that_interface": {"5 Å": -1.49, "8 Å": -1.96, "12 Å": -2.02, "15 Å": -1.23, "17 Å": -0.7}}, "LAK": {"oxide_edges_nearest_the_defect_in_the_clean_stack_eV": {"valence": -3.48, "conduction": 2.74}, "those_edges_as_the_layer_of_defects_shifts_them_eV": {"valence": -3.47, "conduction": 2.75}, "peaks_that_it_adds_in_that_gap": [{"eV": -0.76, "state": "filled", "states_on_the_near_atoms": 0.8, "mostly_on": ["Si152"]}, {"eV": 2.24, "state": "empty", "states_on_the_near_atoms": 0.8, "mostly_on": ["Si152"]}], "bader_electrons_gained_by_the_electrode": -0.01, "bader_charges": {"F186": -0.89, "Si128": 3.4}, "their_changes_from_the_clean_stack": {"Si128": 0.0}, "spin_on_the_near_atoms_muB": 0.86, "shift_of_the_oxide's_bands_eV_by_distance_from_that_interface": {"5 Å": -0.02, "8 Å": 0.01, "12 Å": 0.02, "15 Å": 0.0, "17 Å": 0.0}}, "r²SCAN": {"oxide_edges_nearest_the_defect_in_the_clean_stack_eV": {"valence": -3.34, "conduction": 3.03}, "those_edges_as_the_layer_of_defects_shifts_them_eV": {"valence": -3.32, "conduction": 3.04}, "peaks_that_it_adds_in_that_gap": [{"eV": -0.56, "state": "filled", "states_on_the_near_atoms": 0.8, "mostly_on": ["Si152"]}, {"eV": 2.21, "state": "empty", "states_on_the_near_atoms": 0.8, "mostly_on": ["Si152"]}], "bader_electrons_gained_by_the_electrode": -0.01, "bader_charges": {"F186": -0.88, "Si128": 3.37}, "their_changes_from_the_clean_stack": {"Si128": 0.0}, "spin_on_the_near_atoms_muB": 0.86, "shift_of_the_oxide's_bands_eV_by_distance_from_that_interface": {"5 Å": -0.02, "8 Å": 0.01, "12 Å": 0.02, "15 Å": 0.0, "17 Å": 0.0}}}, "run_times": ["search of the defect's forms with the learned potential PET-MAD (185 atoms): 194 s on 16 vCPUs (AMD EPYC).", "relaxation with r²SCAN, 10 runs (185 atoms): 163 to 682 s each on 16 vCPUs (AMD EPYC, Intel Xeon).", "single point with r²SCAN, 4 runs (185 atoms): 195 to 1,262 s each on 16 vCPUs (AMD EPYC, Intel Xeon).", "relaxations with a learned potential, and not DFT (185 atoms): 12 s on one shared H100.", "single point with r²SCAN (185 atoms): 425 s on 32 vCPUs (Intel Xeon).", "single point with HSE06, 3 runs (185 atoms): 190 to 1,002 s each on one H200.", "relaxation with HSE06 (185 atoms): 164 s on one H100.", "single point with HSE06 (185 atoms): 198 s on one H100.", "relaxation with HSE06, 3 runs (185 atoms): 71 to 110 s each on one H200.", "single point with LAK, 3 runs (185 atoms): 703 to 1,048 s each on 16 vCPUs (AMD EPYC)."]}